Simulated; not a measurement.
{"formula": "SrAgBr2Cl", "space_group": "P2_1/m", "property": "effective masses", "method": {"name": "r²SCAN+rVV10 without spin–orbit coupling or phonons, as the bare bands' conductivity masses, averaged over each edge's carriers at 300 K", "program": "The DFT code and BoltzTraP2 26.3.1", "known_error": "In our tests against HSE06 with spin–orbit coupling, r²SCAN's mean masses were 8% off for the electrons of 12 semiconductors and 13% off for the holes of nine, which were mostly too light."}, "notes": ["A carrier's mass is the harmonic mean over directions.", "The distance to the next band is the least at one k-point, among the states within 0.1 eV of the edge.", "Values are capped at 50 mₑ. A heavier mass is only rough, and the interpolation's noise can make it far too light.", "The remaining notes are on the crystal's structure and ground state.", "r²SCAN+rVV10 puts Cu's and Ag's filled d levels too high, so such a compound's gap is typically 1 to 2 eV too narrow, and can close."], "caution": "The crystal's structure or ground state is in some doubt; see the notes after the results.", "values": {"electron_mass_mₑ": 0.38, "electron_masses_by_direction_mₑ": {"along b": 0.35, "at 13° from a": 0.38, "at 13° from the normal to the ab plane": 0.44}, "electron_density_of_states_mass_mₑ": 0.37, "effective_density_of_conduction_states_at_300_K_per_cm3": 5.7e+18, "conduction_bottom_at": "Γ", "distance_to_the_next_conduction_band_eV": 1.36, "hole_mass_mₑ": 2.1, "hole_masses_by_direction_mₑ": {"along b": 0.88, "along a": 3.5, "normal to the ab plane": "over 50"}, "hole_density_of_states_mass_mₑ": 4.0, "effective_density_of_valence_states_at_300_K_per_cm3": 2e+20, "valence_top_at": "Γ", "distance_to_the_next_valence_band_eV": 0.01}, "structure": {"cell": {"a": 7.837, "b": 4.435, "c": 8.192, "beta": 88.03}, "sites": [["Ag", "2e", 0.1042, 0.25, -0.0759], ["Sr", "2e", 0.732, 0.25, 0.5891], ["Br", "2e", 0.7209, 0.25, 0.9694], ["Br", "2e", 1.0158, 0.25, 0.3142], ["Cl", "2e", 0.3637, 0.25, 0.6232]], "relaxed_in": "r²SCAN+rVV10", "starting_structure": "a calculated one from the Alexandria database"}, "ground_state": {"method": "r²SCAN+rVV10", "program": "dft", "energy_above_hull_meV_per_atom": 85, "magnetic_order": "none"}, "notes_on_the_results": {"notes": ["Holes, whose edge lies at Γ: 0.88 mₑ along b, 3.53 along a and 100 normal to the ab plane, with a harmonic mean of 2.10. Their density-of-states mass, with all bands and valleys, is 3.97 mₑ. At the edge's own wavevector, the next band lies 0.16 eV lower. Among the states within 0.1 eV of the edge, that vertical distance falls to about 0.01 eV.", "The remaining notes are on the crystal's structure and ground state.", "The crystal's relaxation moved far from the starting structure."]}, "run_times": {"this_property": ["r²SCAN+rVV10 single point with band energies, 6 runs (10 atoms, 36 k-points): from 8 s (bands at 60 k-points) to 17 s (bands at 320 k-points) on 16 vCPUs (Intel Xeon), summing to 78 s.", "BoltzTraP2, band interpolation and Boltzmann transport (10 atoms, 4 bands, 656 irreducible k-points): 23 s on 4 vCPUs (Intel Xeon).", "Together these used 22 vCPU-minutes."]}}